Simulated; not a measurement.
{"formula": "CeMgS3", "space_group": "P2_1/m", "property": "spin–orbit splittings at the band edges", "method": {"name": "r²SCAN with spin–orbit coupling", "program": "dft", "known_error": "In our tests on 11 semiconductors with no atom heavier than tellurium, r²SCAN's split-off energies were typically 5% under the measured ones (in Carrier and Wei, arXiv:cond-mat/0403409), while its gaps are usually too narrow, and its spin splittings have had only one test against measurement (Sakano et al., arXiv:1205.3005)."}, "notes": ["The bands, and so the gap, were made self-consistent with spin–orbit coupling, with no atom moved.", "The crystal has an inversion, which with time reversal keeps every level twofold, so no band's spins are split.", "Coordinates of k are in the reciprocal axes of the conventional cell.", "The remaining notes are on the crystal's structure and ground state.", "r²SCAN leaves the 4f electron of trivalent Ce at the Fermi level, which can make an insulator a metal. A partly filled 4f shell has several states in r²SCAN, and a calculation can end in one that is up to 0.1 eV per atom above the lowest."], "caution": "Some of these results are doubtful; see the notes after them.", "values": {"r²SCAN_gap_without_the_coupling_eV": 0.14, "r²SCAN_gap_with_the_coupling_eV": 0.06, "valence_top_at": "Γ", "conduction_bottom_at": "near k = (0, 0.42, 0)", "valence_spin_splitting_meV": 0, "valence_spin_splitting_coefficient_α_eV_Å": 0, "conduction_spin_splitting_meV": 0, "conduction_spin_splitting_coefficient_α_eV_Å": 0}, "structure": {"cell": {"a": 7.324, "b": 3.841, "c": 7.621, "beta": 96.2}, "sites": [["Ce", "2e", 0.1283, 0.25, 0.2709], ["Mg", "2e", 0.6376, 0.25, 0.1618], ["S", "2e", 0.1172, 0.25, 0.8801], ["S", "2e", 0.5975, 0.25, 0.8255], ["S", "2e", 0.8077, 0.25, 0.4698]], "relaxed_in": "r²SCAN", "starting_structure": "a calculated one from the Alexandria database"}, "ground_state": {"method": "r²SCAN", "program": "dft", "energy_above_hull_meV_per_atom": 74, "magnetic_order": "none"}, "notes_on_the_results": {"notes": ["In so narrow a gap the coupling may have inverted the bands, which this calculation doesn't check.", "Without the coupling, neither edge is a threefold level that lies clear of the other bands, so no split-off energy is given.", "The remaining notes are on the crystal's structure and ground state.", "In r²SCAN, a gap as narrow as this crystal's is often half the real one, or less.", "Its Ce comes out tetravalent, with no moment, which is doubtful in a compound without N, O, F or Cl: in our tests Ce was trivalent in all 30 such compounds that had a gap and a measured structure, though most of their formulas ask for that. So the real crystal, if it exists, may have moments on Ce, and then a narrower gap or none, whatever the method's usual error."]}, "run_times": {"this_property": ["r²SCAN+SOC single point with band energies (10 atoms, 72 k-points, with a search for the band edges over many further k-points): 13 s on 16 vCPUs (Intel Xeon)."]}}